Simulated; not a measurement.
{"formula": "LaIr2Al3", "space_group": "P6/mmm", "property": "Bader charges", "method": {"name": "r²SCAN, with Bader's analysis of the density", "program": "our DFT code", "known_error": "In our tests on over 100 crystals, our DFT code's and VASP's mean charges of an element differed by 0.01 e in the median, and by about 0.3 e at most, in perchlorates, where our DFT code's match a calculation with all the electrons."}, "notes": ["A Bader charge is not an oxidation state: in a salt it's usually smaller, and in an alloy it also counts how the atoms share the space.", "Our own script averages the atoms' charges, and gives any maximum of the density on a bond between two like atoms of a non-metal or metalloid to those atoms.", "Electrons between the atoms, as in an electride, count as an atom's unless the density has a maximum there.", "The values leave out spin–orbit coupling."], "values": {"mean_charges_e": {"La": 1.41, "Ir": -3.12, "Al": 1.61}, "mean_basin_volumes_Å3": {"La": 21.6, "Ir": 30.4, "Al": 8.7}}, "structure": {"cell": {"a": 5.527, "c": 4.099}, "sites": [["La", "1a", 0, 0, 0], ["Ir", "2c", "1/3", "2/3", 0], ["Al", "3g", 0.5, 0, 0.5]], "relaxed_in": "r²SCAN", "starting_structure": "a calculated one from the Alexandria database"}, "ground_state": {"method": "r²SCAN", "program": "our DFT code", "energy_above_hull_meV_per_atom": 113, "magnetic_order": "none"}, "notes_on_the_results": {"notes": ["The remaining notes are on the crystal's structure and ground state.", "Another structure of this formula, one from Alexandria in space group Cmcm, lies 101 meV per atom below the crystal."]}, "run_times": {"this_property": ["Our DFT code, r²SCAN single point with Bader charges (6 atoms, 972 k-points): 26 s on 4 vCPUs (Intel Xeon)."]}}